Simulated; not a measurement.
{"formula": "Ba2HfZrN4", "space_group": "P4mm", "property": "dielectric response", "method": {"name": "r²SCAN perturbation theory, at 0 K", "program": "dft"}, "notes": ["The indices and the reflectance, at normal incidence, hold well below the gap and above the vibrations, and the polarisability is by Clausius and Mossotti's relation. A single permittivity is a mean over directions, and the single index and the reflectance follow from the mean electronic permittivity. The principal indices are listed lowest first, and the birefringence is their spread.", "Tensors have x along a and y in the plane of a and b, and a Born tensor is that of the atom at its site's listed position, with a row for each direction of the field. An element's sites are numbered in the structure's order.", "The listed frequencies are harmonic, at Γ and transverse, with each degenerate set given once. Stability away from Γ wasn't calculated.", "The static permittivity is for a cell that keeps its shape, so it leaves out any part from a piezoelectric strain.", "The values leave out spin–orbit coupling.", "The remaining notes are on the crystal's structure and ground state.", "The gap in r²SCAN is typically 20 to 30% too narrow, by our tests."], "caution": "Some of these results are doubtful; see the notes after them.", "structure": {"cell": {"a": 4.15, "c": 8.404}, "sites": [["Ba", "1a", 0, 0, 0], ["Ba", "1b", 0.5, 0.5, 0.3034], ["Hf", "1a", 0, 0, 0.5603], ["Zr", "1b", 0.5, 0.5, 0.7336], ["N", "1a", 0, 0, 0.3248], ["N", "1b", 0.5, 0.5, 0.9701], ["N", "2c", 0.5, 0, 0.6427]], "relaxed_in": "r²SCAN", "starting_structure": "a calculated one from the Open Quantum Materials Database"}, "values": {"static_permittivity": 28.6, "electronic_permittivity": 6.63, "ionic_permittivity": 22.0, "refractive_index": 2.57, "principal_refractive_indices": [2.562, 2.562, 2.599], "birefringence": 0.037, "reflectance_below_the_gap": 0.194, "electronic_polarisability_Å3_per_formula_unit": 22.5, "static_permittivity_tensor": [[32.4, 0, 0], [0, 32.4, 0], [0, 0, 21.0]], "electronic_permittivity_tensor": [[6.57, 0, 0], [0, 6.57, 0], [0, 0, 6.75]], "born_charges_e": [{"site": "Ba1", "mean": 2.82, "tensor": [[2.64, 0, 0], [0, 2.64, 0], [0, 0, 3.2]]}, {"site": "Ba2", "mean": 2.84, "tensor": [[2.69, 0, 0], [0, 2.69, 0], [0, 0, 3.12]]}, {"site": "Hf", "mean": 4.03, "tensor": [[4.44, 0, 0], [0, 4.44, 0], [0, 0, 3.21]]}, {"site": "Zr", "mean": 4.17, "tensor": [[4.52, 0, 0], [0, 4.52, 0], [0, 0, 3.49]]}, {"site": "N1", "mean": -3.31, "tensor": [[-2.55, 0, 0], [0, -2.55, 0], [0, 0, -4.84]]}, {"site": "N2", "mean": -3.27, "tensor": [[-2.57, 0, 0], [0, -2.57, 0], [0, 0, -4.68]]}, {"site": "N3", "mean": -3.64, "tensor": [[-4.62, 0, 0], [0, -4.54, 0], [0, 0, -1.76]]}], "infrared_active_frequencies_cm-1": [73, 81, 105, 117, 161, 203, 217, 250, 398, 476, 593, 623, 715], "permittivity_that_each_adds": [8.63, 0.85, 3.33, 0.13, 0.36, 0.06, 2.12, 0.03, 5.22, 0.41, 0.0, 0.82, 0.0], "other_optical_frequencies_cm-1": [327], "highest_polar_longitudinal_frequency_cm-1": 746}, "ground_state": {"method": "r²SCAN", "program": "dft", "energy_above_hull_meV_per_atom": 0, "magnetic_order": "none"}, "notes_on_the_results": {"notes": ["The k-mesh may be coarse for the vibrations. It wasn't refined further, since a small error in their forces would change the static permittivity by under 4%.", "Of the 22.0 that the ions add to the mean permittivity, 8.63 comes from the vibration at 73 cm⁻¹ (kinetic energy 58% Ba and 26% Hf), 5.22 from that at 398 cm⁻¹ (86% N and 10% Zr) and 3.33 from that at 105 cm⁻¹ (56% Ba, 24% Hf and 12% N). The polar vibrations' mean frequency, weighted by what each adds and taken over inverse squares, is 101 cm⁻¹.", "The lowest optical vibration's kinetic energy is 58% Ba and 26% Hf, and the highest one's 91% N."], "on_the_method": {"known_error": "In our tests against measurements, in r²SCAN, electronic permittivities over 5, in transition metals' compounds, were typically 16% too high (12 crystals), and static ones from 20 to 40 were 16% off (20, mostly measured at room temperature)."}}, "run_times": {"this_property": ["r²SCAN DFPT Γ-point phonons, permittivity and Born charges with their ground state (8 atoms, 100 k-points, further k-points of its own for the field's response): 31 s on 16 vCPUs (AMD EPYC)."]}}